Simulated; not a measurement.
{"material": "amorphous Al₄₂Zr₂₆Si₂₅Ti₇ oxide", "family": "optical oxide films and glasses", "design": {"base": "Al", "second": "Si", "second_percent": 25, "third": "Ti", "third_percent": 7, "fourth": "Zr", "fourth_percent": 26}, "nominal_atomic_percent": {"Al": 15.05, "O": 64.16, "Si": 8.96, "Ti": 2.51, "Zr": 9.32}, "method": "One cell of this glass, which learned potentials quenched from the melt and DFT then relaxed. One cell's values scatter about the glass's. Springs kept the hot anions from pairing. So fast a quench leaves more disorder than a real glass has, and the composition may really crystallise or unmix. VASP then calculated the cells in r²SCAN+rVV10 at one k-point, without spin. A cell counts as relaxed if no force is over 0.15 eV/Å. A learned potential proposes how the ions follow a strain or a field, and directions in which it slides are pinned. That can leave one cell's modulus a fifth too high. The moduli are Voigt's averages, an upper bound. Neighbours are counted within 1.32 times the cation's usual distance to its three nearest anions, and their means are over the cations. The mean bond length averages each kind of bond's median. The formation energy is from the elements' crystals and molecules, whose runs had their own cutoff and k-meshes, with no correction. The electrons' responses are plain r²SCAN's. The spectrum is of independent electrons on a finer mesh, with the empty bands raised by HSE06's shift. Tauc's line is fitted where α is 30,000 to 200,000 per cm, and no gap is given where it ends well below the cells' lowest transitions. The index is at 633 nm, from ε∞ in a finite field, with that spectrum's dispersion.", "check_against_measurements": {"summary": "Against measurements on dense films and bulk glasses of oxides and oxynitrides, this method's mean error, and its root-mean-square error in a change, were: density 1% low and 5% (45 cases); Young's modulus 18% low and 21% (29 cases); index 1% high and 3% (34 cases); dielectric constant κ 3% low and 37% (76 cases); Tauc gap 13% low and 23% (31 cases, and 1 with no value). Over amorphous materials of all sorts, they were 1% high and 2% for 50 bond lengths, and 1% high and 13% for 53 coordination numbers. No formation energy or thermal conductivity was compared.", "properties": {"density": {"bar": "met", "least_change_taken_as_resolved": "12%"}, "Young's modulus": {"bar": "missed, with an error in a change of 21% (23% among films), against a bar of 11% and 64% for predicting no change", "least_change_taken_as_resolved": "26%"}, "refractive index": {"bar": "missed, with an error in a change of 4.1% among films, against a bar of 3.5% and 19% for predicting no change", "least_change_taken_as_resolved": "7%"}, "dielectric constant κ": {"bar": "missed, with an error in a change of 37% (45% among films), against a bar of 15% and 90% for predicting no change", "least_change_taken_as_resolved": "57%"}, "Tauc gap": {"bar": "missed, with an error in a change of 23%, against a bar of 9% and 39% for predicting no change", "least_change_taken_as_resolved": "26%"}, "mean bond length": {"bar": "missed, with an error in a change of 2.7% among films, against a bar of 2% and 22% for predicting no change", "least_change_taken_as_resolved": "4%"}, "mean coordination number": {"bar": "missed, with an error in a change of 13% (15% among films), against a bar of 10% and 69% for predicting no change", "least_change_taken_as_resolved": "17%"}}}, "atoms_in_the_cell": {"Al": 14, "O": 63, "Si": 9, "Ti": 3, "Zr": 9}, "density_g_per_cm3": 3.65, "youngs_modulus_gpa": 128.399, "mean_coordination": 4.943, "mean_bond_length_angstrom": 1.888, "formation_energy_ev_per_atom": -3.247, "static_dielectric_constant": 10.573, "refractive_index": 1.825, "tauc_gap_ev": 4.698, "bulk_modulus_gpa": 95.587, "shear_modulus_gpa": 50.308, "electronic_dielectric_constant": 3.249, "hse06_gap_between_levels_at_gamma_ev": 4.053, "failures": [], "structure_from_the_learned_potential": {"cubic_cell_side_angstrom": 10.578, "positions_angstrom": {"Al": [[9.216, 2.176, 5.082], [8.209, 9.567, 9.521], [9.107, 1.862, 7.85], [6.58, 8.18, 0.762], [7.42, 7.833, 3.712], [7.939, 9.853, 6.486], [3.62, 7.328, 6.696], [1.405, 6.608, 8.155], [2.337, 3.595, 4.36], [9.836, 9.889, 2.441], [0.164, 4.133, 9.632], [2.981, 2.944, 0.618], [1.413, 0.66, 4.194], [2.01, 5.309, 1.523]], "O": [[6.018, 4.204, 9.404], [4.39, 9.685, 0.925], [4.529, 9.293, 8.992], [5.786, 5.465, 3.586], [1.945, 2.359, 7.109], [1.499, 4.408, 5.606], [8.846, 0.559, 9.041], [3.574, 2.99, 9.612], [10.052, 2.956, 6.644], [6.18, 3.034, 2.648], [0.975, 4.751, 8.118], [10.262, 2.499, 9.246], [5.785, 1.654, 10.071], [8.708, 6.616, 3.063], [0.335, 6.017, 1.676], [1.927, 9.551, 0.111], [3.68, 4.393, 1.425], [10.329, 8.305, 1.876], [9.406, 5.259, 9.974], [5.339, 7.124, 0.005], [6.074, 4.641, 6.103], [8.16, 9.418, 2.747], [5.019, 2.509, 7.631], [8.418, 3.894, 4.723], [2.76, 1.871, 4.167], [1.572, 10.544, 5.832], [6.277, 0.142, 7.274], [0.201, 2.066, 4.047], [3.684, 0.412, 7.218], [0.607, 7.182, 4.114], [7.671, 6.271, 7.863], [6.021, 0.373, 2.784], [8.287, 1.282, 3.819], [1.238, 0.167, 8.351], [7.943, 8.75, 7.965], [5.912, 1.709, 5.274], [1.34, 4.026, 0.37], [10.099, 0.734, 1.485], [6.929, 9.83, 0.186], [3.099, 6.821, 1.417], [6.847, 5.299, 1.178], [7.267, 6.821, 5.157], [1.605, 4.076, 2.85], [1.809, 7.598, 6.654], [7.551, 2.571, 7.402], [6.181, 7.77, 2.42], [4.052, 1.589, 1.556], [1.708, 1.609, 0.766], [2.299, 10.23, 2.977], [9.143, 3.576, 1.777], [3.308, 6.826, 8.38], [7.125, 9.54, 4.884], [9.817, 9.267, 10.21], [0.033, 9.994, 3.999], [8.948, 0.753, 6.33], [9.289, 8.549, 6.145], [4.096, 3.863, 4.469], [9.487, 6.091, 6.365], [7.995, 7.508, 10.47], [10.238, 7.349, 8.379], [3.982, 6.239, 5.43], [1.472, 6.892, 9.943], [4.67, 8.68, 6.465]], "Si": [[7.371, 0.008, 3.637], [10.279, 6.958, 2.831], [2.133, 0.757, 7.169], [4.798, 9.864, 7.523], [5.099, 2.899, 9.189], [5.016, 5.12, 5.008], [6.232, 1.837, 6.852], [0.954, 3.628, 6.864], [8.927, 7.336, 7.369]], "Ti": [[5.597, 0.485, 0.842], [2.767, 0.022, 1.354], [7.845, 5.343, 5.946]], "Zr": [[3.396, 7.98, 10.133], [0.547, 8.631, 5.448], [0.209, 0.474, 10.011], [7.621, 4.314, 2.825], [10.172, 7.28, 10.558], [4.974, 5.966, 1.773], [0.212, 2.674, 2.06], [4.83, 2.029, 3.633], [7.366, 5.574, 9.766]]}}, "structure_relaxed_by_dft": {"cubic_cell_side_angstrom": 10.58, "positions_angstrom": {"Al": [[9.216, 2.178, 5.084], [8.206, 9.568, 9.525], [9.107, 1.864, 7.853], [6.584, 8.185, 0.77], [7.423, 7.83, 3.715], [7.942, 9.858, 6.488], [3.625, 7.337, 6.694], [1.414, 6.604, 8.156], [2.344, 3.604, 4.365], [9.835, 9.892, 2.446], [0.16, 4.133, 9.641], [2.983, 2.941, 0.619], [1.406, 0.658, 4.193], [2.014, 5.31, 1.526]], "O": [[6.009, 4.213, 9.405], [4.393, 9.684, 0.929], [4.548, 9.285, 8.999], [5.795, 5.457, 3.592], [1.943, 2.367, 7.099], [1.492, 4.418, 5.601], [8.842, 0.56, 9.042], [3.566, 3.007, 9.609], [10.046, 2.964, 6.646], [6.18, 3.024, 2.638], [0.968, 4.751, 8.126], [10.257, 2.5, 9.249], [5.77, 1.652, 10.056], [8.71, 6.612, 3.066], [0.34, 6.019, 1.672], [1.928, 9.539, 0.106], [3.686, 4.38, 1.435], [10.326, 8.309, 1.876], [9.408, 5.26, 9.975], [5.343, 7.127, 0.016], [6.083, 4.641, 6.116], [8.159, 9.419, 2.754], [5.019, 2.523, 7.621], [8.416, 3.894, 4.719], [2.747, 1.877, 4.153], [1.586, 10.551, 5.83], [6.278, 0.147, 7.278], [0.196, 2.064, 4.054], [3.683, 0.418, 7.251], [0.607, 7.188, 4.116], [7.679, 6.274, 7.863], [6.014, 0.365, 2.786], [8.284, 1.288, 3.82], [1.228, 0.177, 8.355], [7.95, 8.755, 7.966], [5.915, 1.706, 5.268], [1.339, 4.026, 0.375], [10.105, 0.734, 1.493], [6.929, 9.832, 0.19], [3.101, 6.813, 1.424], [6.857, 5.296, 1.178], [7.28, 6.83, 5.168], [1.608, 4.085, 2.857], [1.815, 7.599, 6.656], [7.553, 2.577, 7.409], [6.188, 7.761, 2.423], [4.052, 1.586, 1.543], [1.717, 1.606, 0.762], [2.282, 10.233, 2.968], [9.157, 3.569, 1.772], [3.316, 6.83, 8.377], [7.124, 9.545, 4.892], [9.816, 9.272, 10.212], [0.025, 9.997, 4.007], [8.951, 0.757, 6.333], [9.281, 8.545, 6.132], [4.103, 3.855, 4.482], [9.498, 6.08, 6.366], [7.994, 7.51, 10.472], [10.248, 7.357, 8.375], [3.992, 6.24, 5.437], [1.48, 6.886, 9.944], [4.669, 8.694, 6.458]], "Si": [[7.364, 0.012, 3.644], [10.282, 6.958, 2.83], [2.131, 0.764, 7.173], [4.805, 9.87, 7.53], [5.091, 2.905, 9.183], [5.025, 5.115, 5.017], [6.234, 1.843, 6.848], [0.947, 3.639, 6.862], [8.932, 7.337, 7.365]], "Ti": [[5.598, 0.492, 0.839], [2.764, 0.01, 1.344], [7.853, 5.342, 5.949]], "Zr": [[3.4, 7.976, 10.138], [0.549, 8.633, 5.455], [0.193, 0.483, 10.013], [7.627, 4.301, 2.811], [10.182, 7.288, 10.553], [4.976, 5.96, 1.777], [0.226, 2.675, 2.067], [4.82, 2.02, 3.628], [7.366, 5.579, 9.765]]}}, "run_times": ["melt and quench on the learned potential PET-MAD-S 1.6 (with VASP's single points, to correct its pressure), 6 runs (98 to 103 atoms): 6,361 to 7,024 s each on 4 vCPUs (AMD EPYC).", "r²SCAN+rVV10 relaxation in VASP, 6 runs (98 to 103 atoms): 267 to 3,038 s each on 16 vCPUs (AMD EPYC).", "r²SCAN response to a field in VASP, 4 runs (98 to 103 atoms): 828 to 1,948 s each on 16 vCPUs (AMD EPYC, Intel Xeon).", "r²SCAN+rVV10 force constants in VASP, 4 runs (98 to 103 atoms): 411 to 2,367 s each on 16 vCPUs (AMD EPYC).", "r²SCAN+rVV10 elastic constants in VASP, 6 runs (98 to 103 atoms): 766 to 1,443 s each on 16 vCPUs (AMD EPYC).", "HSE06 levels in VASP, 4 runs (98 to 103 atoms): 190 to 411 s each on 16 vCPUs (AMD EPYC).", "r²SCAN optical spectrum in VASP, 4 runs (98 to 103 atoms): 601 to 1,019 s each on 16 vCPUs (AMD EPYC)."]}